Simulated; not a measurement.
{"formula": "Ti4NbNi4P4", "space_group": "I4/m", "property": "plasma frequency and Fermi velocity", "method": {"name": "r²SCAN", "program": "The DFT code and BoltzTraP2 26.3.1", "known_error": "In our tests on 28 metals, its plasma frequencies missed the measured ones by 13% in the median and were mostly too high, most of all in the magnets Fe and FeSn, at 1.7 and 2.6 times the measured."}, "notes": ["BoltzTraP2 interpolated the bands from 527 irreducible k-points. The sums over the Fermi surface are at 300 K, without spin–orbit coupling. The plasma frequency is Drude's, unscreened. All electrons are taken to have one mean free path λ, which isn't calculated. Correlations that make electrons heavier are left out."], "values": {"plasma_frequency_eV": 2.76, "rms_fermi_velocity_1e5_m_per_s": 2.19, "resistivity_times_mean_free_path_1e-16_ohm_m2": 15.5, "lowest_plasma_frequency_eV": 2.56, "highest_plasma_frequency_eV": 3.11, "resistivity_times_mean_free_path_along_best_axis_1e-16_ohm_m2": 12.8, "resistivity_times_mean_free_path_along_worst_axis_1e-16_ohm_m2": 17.3}, "structure": {"cell": {"a": 9.791, "c": 3.491}, "sites": [["Ti", "8h", 0.3003, 0.3723, 0], ["Nb", "2a", 0, 0, 0], ["Ni", "8h", 0.1088, 0.5837, 0], ["P", "8h", 0.0598, 0.2558, 0]], "relaxed_in": "r²SCAN", "starting_structure": "a calculated one, made by putting other elements into a structure from the Materials Project or the Crystallography Open Database and relaxing it with the learned potential PET-OMat"}, "ground_state": {"method": "r²SCAN", "program": "dft", "energy_above_hull_meV_per_atom": 0, "magnetic_order": "none"}, "notes_on_the_results": {"notes": ["The plasma frequency is 2.56 eV in the ab plane and 3.11 along c, with a root mean square of 2.76. On their own k-mesh, these sums have 0.78 states per eV and atom at the Fermi level.", "The resistivity times λ is 17.3 × 10⁻¹⁶ Ω m² in the ab plane and 12.8 along c, with a harmonic mean of 15.5."]}, "run_times": {"this_property": ["r²SCAN single point with band energies, 5 runs (13 atoms, 324 k-points): from 10 s (bands at 96 k-points) to 22 s (bands at 527 k-points) on 16 vCPUs (AMD EPYC), summing to 86 s.", "BoltzTraP2, band interpolation and Boltzmann transport, 3 runs (13 atoms, 7 bands): from 3 s (96 irreducible k-points) to 5 s (527 irreducible k-points) on 4 vCPUs (Intel Xeon), summing to 11 s.", "Together these used 24 vCPU-minutes."]}}